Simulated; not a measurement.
{"formula": "HfRuIrGa", "space_group": "F-43m", "property": "dielectric response", "method": {"name": "r²SCAN perturbation theory, at 0 K", "program": "dft", "known_error": "In our tests against measurements, in r²SCAN, electronic permittivities were typically 5% off (81 crystals)."}, "notes": ["HSE06, or a U, can also open a gap in a crystal that is really a metal, and an insulator's response then doesn't apply to it.", "The remaining notes are on the crystal's structure and ground state.", "The ground state's two gaps alone don't show whether spin–orbit coupling has inverted the bands."], "structure": {"cell": {"a": 6.254}, "sites": [["Hf", "4a", 0, 0, 0], ["Ru", "4c", 0.25, 0.25, 0.25], ["Ir", "4d", 0.75, 0.75, 0.75], ["Ga", "4b", 0.5, 0.5, 0.5]], "relaxed_in": "r²SCAN", "starting_structure": "a calculated one from the Open Quantum Materials Database"}, "values": {"static_permittivity": null, "electronic_permittivity": null, "ionic_permittivity": null, "refractive_index": null, "principal_refractive_indices": null, "birefringence": null, "reflectance_below_the_gap": null, "electronic_polarisability_Å3_per_formula_unit": null, "static_permittivity_tensor": null, "electronic_permittivity_tensor": null, "born_charges_e": null, "infrared_active_frequencies_cm-1": null, "permittivity_that_each_adds": null, "other_optical_frequencies_cm-1": null, "highest_polar_longitudinal_frequency_cm-1": null}, "ground_state": {"method": "r²SCAN", "program": "dft", "energy_above_hull_meV_per_atom": 0, "magnetic_order": "none"}, "notes_on_the_results": {"notes": ["No permittivity is given. In r²SCAN the crystal has no gap, so it screens a steady field completely.", "The crystal has no gap in r²SCAN, and a separate run found one of 0.15 eV in HSE06. In our tests on eight semiconductors of Ru or Ir, HSE06's gaps were 0.3 eV wider than measured on average, and r²SCAN's were the nearer in six. Band gap in HSE06, with spin–orbit coupling: 0.07 eV, against 0.15 eV without it. With it the least direct gap is 0.13 eV."]}}